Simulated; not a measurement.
{"formula": "Y6CoTe2", "space_group": "Amm2", "property": "Bader charges", "method": {"name": "r²SCAN+rVV10, with Bader's analysis of the density", "program": "our DFT code", "known_error": "In our tests on over 100 crystals, our DFT code's and VASP's mean charges of an element differed by 0.01 e in the median, and by about 0.3 e at most, in perchlorates, where our DFT code's match a calculation with all the electrons."}, "notes": ["Sites are numbered by element in the order of the structure's list, and are given only where an element's atoms differ by 0.05 e or more.", "A Bader charge is not an oxidation state: in a salt it's usually smaller, and in an alloy it also counts how the atoms share the space.", "Our own script averages the atoms' charges, and gives any maximum of the density on a bond between two like atoms of a non-metal or metalloid to those atoms.", "Electrons between the atoms, as in an electride, count as an atom's unless the density has a maximum there.", "The values leave out spin–orbit coupling.", "The remaining notes are on the crystal's structure and ground state.", "r²SCAN+rVV10 can give a metal moments that are too large, or that the real one lacks, and can choose the wrong order."], "caution": "The crystal's structure or ground state is in some doubt; see the notes after the results.", "values": {"mean_charges_e": {"Y": 1.07, "Co": -2.77, "Te": -1.83}, "charges_of_unlike_sites_e": {"Y1": 1.14, "Y2": 1.1, "Y3": 1.12, "Y4": 0.98}, "mean_basin_volumes_Å3": {"Y": 21.1, "Co": 33.6, "Te": 39.3}}, "structure": {"cell": {"a": 3.968, "b": 14.583, "c": 8.259}, "sites": [["Y", "2a", 0, 0, 0], ["Y", "2b", 0.5, 0, 0.3674], ["Y", "4d", 0, 0.2019, 0.4005], ["Y", "4e", 0.5, 0.1196, 0.7175], ["Co", "2a", 0, 0, 0.6199], ["Te", "4e", 0.5, 0.1663, 0.1014]], "relaxed_in": "r²SCAN+rVV10", "starting_structure": "a calculated one from the Alexandria database"}, "ground_state": {"method": "r²SCAN+rVV10", "program": "our DFT code", "energy_above_hull_meV_per_atom": 22, "magnetic_order": "antiferromagnetic"}, "notes_on_the_results": {"notes": ["The remaining notes are on the crystal's structure and ground state.", "The crystal's relaxation began in space group P-62m with 9 atoms in the primitive cell, and didn't keep that symmetry.", "Against the structure on which the magnetic orders were first compared, the lowest one's relaxation strains the crystal by up to 1.3% and shifts atoms by up to 0.14 Å."]}, "run_times": {"this_property": ["Our DFT code, r²SCAN+rVV10 single point with Bader charges, 2 runs (18 atoms, 234 k-points, spin-polarised): 3.1 to 8.1 min each on 16 vCPUs (AMD EPYC)."]}}